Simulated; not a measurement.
{"formula": "FeAuZn", "space_group": "P4/nmm", "property": "relaxed structure and formation energy", "method": {"name": "r²SCAN", "program": "dft", "known_error": "On magnetic metals in our tests, it missed measured formation enthalpies by 0.08 eV per atom and volumes by 2% on average. Its competing phases and elements may have used any of our builds. Put on one zero, their energies agreed within 0.13 meV per atom in nine of ten, but about one magnetic run in fifty ended in another state."}, "notes": ["A learned potential took the relaxation's first steps, and DFT finished it. No distortion of lower symmetry was looked for, except any that an order of spins or orbitals brings, so the crystal may be unstable against one.", "The values with spin–orbit coupling rest on a further run, with no atom moved and the spins started along c. All the others leave it out.", "The hull is built from a list of measured and predicted phases of these elements, in the same method. Most of those were relaxed by a learned potential and then loosely by DFT, which in a few left the potential's cell as it was.", "In our tests the cohesive energies of 22 transition metals missed by 0.4 eV per atom on average, and a compound carries its elements' errors in proportion.", "The states at the Fermi level are averaged over about 0.1 eV.", "The formation energy is relative to ferromagnetic bcc Fe, fcc Au and hcp Zn.", "Our list of phases has no other structure of this formula, so none was compared.", "r²SCAN puts the magnetic metals Cr, Fe and Co too low in energy beside many of their compounds, so one that has been made can seem unstable, most of all where that element is among its competing phases. In our tests, the formation energies of CoSb, Co₂P, Zr₂Co, HfCo₂, FeGe, FeSi and Cr₃Si lay about 0.1 to 0.2 eV per atom above measured ones, but those of Pt's alloys with Cr or Fe (CrPt₃, FePt, FePt₃ and Fe₃Pt) lay about as far below.", "r²SCAN can give a metal moments that are too large, or that the real one lacks, and can choose the wrong order."], "structure": {"origin_choice": 2, "cell": {"a": 3.068, "c": 9.199}, "sites": [["Fe", "2c", 0.25, 0.25, 0.0618], ["Au", "2c", 0.25, 0.25, 0.3896], ["Zn", "2c", 0.25, 0.25, 0.7785]], "relaxed_in": "r²SCAN", "before_relaxation": {"source": "a calculated one from the Alexandria database", "space_group": "P4/nmm", "origin_choice": 2, "cell": {"a": 3.034, "c": 9.537}, "sites": [["Fe", "2c", 0.25, 0.25, 0.0611], ["Au", "2c", 0.25, 0.25, 0.3896], ["Zn", "2c", 0.25, 0.25, 0.7841]]}}, "values": {"formation_energy_eV_per_atom": -0.066, "energy_above_hull_meV_per_atom": 89, "cohesive_energy_eV_per_atom": 3.25, "band_gap_eV": 0.0, "states_at_fermi_level_per_eV_per_atom": 0.37, "unenhanced_sommerfeld_coefficient_mJ_per_K2_per_mol_of_atoms": 0.86, "density_g_per_cm3": 12.21, "volume_Å3_per_atom": 14.43, "magnetic_order": "antiferromagnetic", "kind_of_order_is_decided_in_this_method": true, "net_moment_μB_per_formula_unit": 0.0, "formation_energy_with_spin_orbit_eV_per_atom": -0.067, "band_gap_with_spin_orbit_eV": 0.0, "states_at_fermi_level_with_spin_orbit_per_eV_per_atom": 0.37, "dimensions_of_bonding": 3, "is_polar": false, "nearest_neighbours_Å": {"Fe–Fe": 2.45, "Fe–Zn": 2.61, "Au–Zn": 2.66}, "neighbours": {"Fe": "4 Fe at 2.45 Å, 5 Zn (1 at 2.61 and 4 at 2.62 Å) and 1 Au at 3.02 Å", "Au": "4 Zn at 2.66 Å, 8 Au (4 at 2.97 and 4 at 3.07 Å) and 1 Fe at 3.02 Å", "Zn": "5 Fe (1 at 2.61 and 4 at 2.62 Å), 4 Au at 2.66 Å and 4 Zn at 3.07 Å"}, "lowest_mixture_of_other_formulas": [{"formula": "AuZn", "space_group": "P2_13", "share_of_atoms": 0.667, "formation_energy_eV_per_atom": -0.232, "structure_is_by_analogy": true}, {"formula": "Fe", "share_of_atoms": 0.333}], "energy_above_that_mixture_meV_per_atom": 89}, "notes_on_the_results": {"notes": ["The AuZn in the mixture lies 10 meV per atom below a measured form, which is in space group Pm-3m (COD 1510322)."]}, "run_times": {"relaxation_and_ground_state": ["The learned potential PET-OMat, first guess at the structure, which DFT may not use (6 atoms): 13 s on 4 vCPUs (AMD EPYC).", "r²SCAN single point, 9 runs: from 8 s (6 atoms, 384 k-points, light settings) to 42 s (12 atoms, 192 k-points, spin-polarised, light settings) on 4 vCPUs (Intel Xeon), summing to 3.1 min.", "r²SCAN single point, 5 runs (spin-polarised): from 18 s (12 atoms, 192 k-points, light settings) to 55 s (24 atoms, 128 k-points, light settings) on 16 vCPUs, summing to 2.6 min.", "r²SCAN relaxation, 5 runs (spin-polarised): from 7 s (12 atoms, 242 k-points, 2 steps) to 22 s (6 atoms, 1,024 k-points, 5 steps) on 16 vCPUs, summing to 70 s.", "r²SCAN single point (6 atoms, 384 k-points, spin-polarised, light settings): 1.8 min on 4 vCPUs (Intel Xeon).", "r²SCAN single point (12 atoms, 196 k-points, spin-polarised, light settings): 67 s on 16 vCPUs (AMD EPYC).", "r²SCAN single point, with its SCF unconverged (12 atoms, 196 k-points, spin-polarised, light settings): 7.2 min on 4 vCPUs (Intel Xeon).", "r²SCAN single point with band energies (12 atoms, 512 k-points, bands at 162 k-points, spin-polarised): 42 s on 16 vCPUs (AMD EPYC).", "r²SCAN single point with density of states (12 atoms, 98 k-points, 784-point k-mesh for the density of states, spin-polarised): 13 s on 16 vCPUs (Intel Xeon).", "r²SCAN+SOC single point with density of states (12 atoms, 98 k-points, 784-point k-mesh for the density of states): 23 s on 16 vCPUs (AMD EPYC).", "Together these used 2.5 vCPU-hours."]}}